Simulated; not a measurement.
{"formula": "KSbO3", "space_group": "Pn-3", "property": "orbital make-up of the electronic states", "method": {"name": "r²SCAN, with Löwdin's projections of the states", "program": "our DFT code", "known_error": "In our tests on 61 crystals, our DFT code and VASP agreed within 0.05 eV on a centre and 1 point on a share nine times in ten, but another choice of orbitals often changes a share by 10 to 60% of itself, and typically moves a centre by 0.1 eV, or by 0.3 for an early metal's d and 0.7 for a metal's p."}, "notes": ["Our DFT code projects the states on free atoms' orbitals, made orthogonal by Löwdin's method, and our own script averages over energy, so counts and shares are approximate.", "A shell's centre is the mean energy of the middle 80% of its filled states, over all its element's atoms, and its marks are the means around their 10% and 90% points. Its count includes its share of the bonds, so a formally empty shell has one too.", "What a shell has below the lowest energy that is counted, as in the 2s bands of N, O and F, is left out, so its count can be short.", "Energies are from the valence-band top, and states are counted down to −12 eV, or −17 for K 3p and Sb 5s. A shell may have gaps between its marks, so its centre is a mean and needn't be a level. Weight in a distant band can pull a mark far out, and the centre too.", "The shares of the highest filled and the lowest empty state are means over any states that are degenerate with them. Those within 0.3 eV can differ, since a flatter band nearby can outweigh that state.", "These states are calculated without spin–orbit coupling, which would split Sb 5p.", "The remaining notes are on the crystal's structure and ground state.", "The gap in r²SCAN is typically 20 to 30% too narrow, by our tests."], "caution": "Some of these results are doubtful; see the notes after them.", "values": {"filled_shells": {"K 3p": {"electrons_per_atom": 6.0, "centre_eV": -11.39, "lower_mark_eV": -11.9, "upper_mark_eV": -10.8}, "Sb 5s": {"electrons_per_atom": 0.7, "centre_eV": -7.71, "lower_mark_eV": -8.7, "upper_mark_eV": -5.2}, "Sb 5p": {"electrons_per_atom": 1.1, "centre_eV": -4.18, "lower_mark_eV": -6.1, "upper_mark_eV": -2.4}, "O 2p": {"electrons_per_atom": 5.1, "centre_eV": -1.88, "lower_mark_eV": -5.4, "upper_mark_eV": -0.3}}, "shares_within_0.3_eV_of_the_valence_band_top_percent": {"O 2p": 98, "the rest": 2}, "shares_within_0.3_eV_of_the_conduction_band_bottom_percent": {"Sb 5s": 27, "O 2p": 25, "Sb 5p": 1, "the rest": 47}, "shares_of_the_highest_filled_state_percent": {"O 2p": 99, "the rest": 1}, "shares_of_the_lowest_empty_state_percent": {"Sb 5s": 26, "O 2p": 23, "Sb 5p": 1, "the rest": 51}}, "structure": {"origin_choice": 2, "cell": {"a": 9.619}, "sites": [["K", "4b", 0, 0, 0], ["K", "8e", 0.4036, 0.4036, 0.4036], ["Sb", "12g", 0.0924, 0.75, 0.25], ["O", "12f", 0.6121, 0.25, 0.25], ["O", "24h", 0.0405, 0.0944, 0.7468]], "relaxed_in": "r²SCAN", "starting_structure": "a measured one from the Crystallography Open Database"}, "ground_state": {"method": "r²SCAN", "program": "our DFT code", "energy_above_hull_meV_per_atom": 0, "magnetic_order": "none"}, "notes_on_the_results": {"notes": ["The highest energy at which K 3p holds most of the states is −10.77 eV, and the next band begins 1.90 eV above that.", "The rest of the states lies in shells that aren't named, such as most elements' outer s, or in no orbital, as between the atoms. At the conduction-band bottom it is so large that the named shells are a poor description. Most metals' empty p shells aren't projected on, so their neighbours' counts and shares take in part of that weight."]}, "run_times": {"this_property": ["Our DFT code, r²SCAN single point with density of states (60 atoms, 3×3×3 k-mesh, 6×6×6 k-mesh for the density of states): 2.7 min on 16 vCPUs (Intel Xeon)."]}}